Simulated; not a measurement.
{"formula": "Li2PuBr6", "space_group": "P-31c", "property": "relaxed structure and formation energy", "method": {"name": "r²SCAN+rVV10", "program": "dft", "known_error": "On compounds of Pa to Cm in our tests, with or without rVV10, it missed over 50 measured formation enthalpies by 0.07 to 0.08 eV per atom and 147 volumes by 2.2% on average."}, "notes": ["A learned potential took the relaxation's first steps, and DFT finished it. No distortion of lower symmetry was looked for, except any that an order of spins or orbitals brings, so the crystal may be unstable against one.", "The values with spin–orbit coupling rest on a further run, with no atom moved and the spins started along c. All the others leave it out. With Pa to Cm we haven't tested the coupling's effect on the formation energy against measurement, and it can differ much between functionals and between programs.", "The hull is built from a list of measured and predicted phases of these elements, in the same method. Most of those were relaxed by a learned potential and then loosely by DFT, which in a few left the potential's cell as it was.", "In our tests the cohesive energies of Th to Cm missed by up to 1 eV per atom.", "The density takes Pu's mass number as 244.", "A label such as Li1 counts that element's sites, in the structure's order.", "The formation energy is relative to bcc Li, distorted δ-Pu (not its usual form, antiferromagnetic in r²SCAN+rVV10, unlike the real metal) and solid Br₂.", "A partly filled 5f shell has several states in r²SCAN, and a calculation can end in one that is up to 0.1 eV per atom above the lowest, with another gap and another ranking of the magnetic orders.", "The moments on plutonium are the spins alone, without the orbital moment, which opposes the spin and is usually as large or larger. The real moments on plutonium, and their order, may be quite different, or they may vanish.", "Plutonium has no stable isotope, so this crystal is radioactive.", "With spin–orbit coupling a gap in r²SCAN+rVV10 is usually too narrow, so it needn't be nearer the real one than the gap without.", "r²SCAN+rVV10 can choose the wrong magnetic order, or give one to a crystal that really has none."], "caution": "Some of these results are doubtful; see the notes after them.", "structure": {"cell": {"a": 6.823, "c": 12.508}, "sites": [["Li", "2a", 0, 0, 0.25], ["Li", "2c", "1/3", "2/3", 0.25], ["Pu", "2d", "2/3", "1/3", 0.25], ["Br", "12i", -0.0024, 0.3306, 0.6273]], "relaxed_in": "r²SCAN+rVV10", "before_relaxation": {"source": "a guess, made by putting other elements into another crystal's structure, and relaxing or resizing it with learned potentials", "space_group": "P-31c", "cell": {"a": 6.942, "c": 13.534}, "sites": [["Li", "2a", 0, 0, 0.25], ["Li", "2c", "1/3", "2/3", 0.25], ["Pu", "2d", "2/3", "1/3", 0.25], ["Br", "12i", 0.0005, 0.3339, 0.6376]]}}, "values": {"formation_energy_eV_per_atom": -1.663, "energy_above_hull_meV_per_atom": 0, "cohesive_energy_eV_per_atom": 3.42, "band_gap_eV": 0.89, "gap_is_direct": false, "least_direct_gap_eV": 0.95, "density_g_per_cm3": 4.86, "volume_Å3_per_atom": 28.02, "magnetic_order": "ferromagnetic", "kind_of_order_is_decided_in_this_method": false, "net_moment_μB_per_formula_unit": 4.0, "formation_energy_with_spin_orbit_eV_per_atom": -1.671, "band_gap_with_spin_orbit_eV": 0.78, "dimensions_of_bonding": 2, "is_polar": false, "nearest_neighbours_Å": {"Li–Br": 2.74, "Pu–Br": 2.76}, "neighbours": {"Li1": "6 Br at 2.74 Å [LiBr₆ octahedron]", "Li2": "6 Br at 2.74 Å [LiBr₆ octahedron]", "Pu": "6 Br at 2.76 Å [PuBr₆ octahedron]", "Br": "2 Li at 2.74 Å and 1 Pu at 2.76 Å"}, "shortest_distances_of_other_pairs_Å": {"Li–Li": 3.94, "Li–Pu": 3.94}, "lowest_mixture_of_other_formulas": [{"formula": "PuBr4", "space_group": "C2/c", "share_of_atoms": 0.556, "formation_energy_eV_per_atom": -1.583, "structure_is_by_analogy": true}, {"formula": "LiBr", "space_group": "Fm-3m", "share_of_atoms": 0.444, "formation_energy_eV_per_atom": -1.736, "structure_is_from": "the Materials Project"}], "energy_above_that_mixture_meV_per_atom": -12}, "notes_on_the_results": {"notes": ["Through its 6 Br, each Li shares edges with 3 Li and 3 Pu. Through its 6 Br, Pu shares edges with 6 Li.", "The strongest bonds, judged by their lengths, form layers, and the shortest contact between those is Br–Br at 3.91 Å.", "Another structure of this formula, one built by analogy with a form of Li₂UBr₆, in space group C2/m, lies 1 meV per atom above the crystal, which counts as a tie, and has nearly the same volume.", "The magnetic order is undecided, since the lowest states are too close to rank with confidence.", "The gap depends on the order: in r²SCAN+rVV10 and on the same k-points, another state, with opposed spins and no net moment, has a gap that is 0.05 eV wider.", "A distortion to a lower symmetry strains the crystal by up to 1.2% and shifts atoms by up to 0.02 Å, which is averaged out in the structure that is given.", "The band gap is indirect, from Γ to a point near k = (0.45, −0.22, 0.27). Both edges of the gap belong to the majority spin. The least direct gap within one spin lies at Γ. r²SCAN puts the filled 5f levels of plutonium too high and the empty ones too low, so the real gap may be much wider than r²SCAN's, as it was by 1.5 to 2 eV in our tests of three dioxides. Here k is in the reciprocal axes of the conventional cell."]}, "run_times": {"relaxation_and_ground_state": ["The learned potential PET-OMat, first guess at the structure, which DFT may not use (18 atoms): 11 s on 4 vCPUs (Intel Xeon).", "r²SCAN+rVV10 single point, 21 runs (spin-polarised): from 19 s (18 atoms, 48 k-points, light settings) to 3.1 min (36 atoms, 24 k-points, light settings) on 16 vCPUs, summing to 25 min.", "r²SCAN+rVV10 relaxation, 8 runs (spin-polarised): from 64 s (18 atoms, 75 k-points, 2 steps) to 15 min (36 atoms, 54 k-points, 2 steps) on 16 vCPUs, summing to 40 min.", "r²SCAN+rVV10 single point with band energies, 3 runs (18 atoms, spin-polarised): from 76 s (75 k-points, bands at 15 k-points) to 2.4 min (75 k-points, bands at 81 k-points) on 16 vCPUs (Intel Xeon), summing to 5.2 min.", "r²SCAN+rVV10+SOC single point with band energies, 2 runs (18 atoms, 32 k-points): 11 min (bands at 15 k-points) and 23 min (with a search for the band edges over many further k-points) on 16 vCPUs.", "Together these used 28 vCPU-hours."]}}